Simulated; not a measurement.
{"material": "amorphous Fe₆₆W₁₅B₁₀C₉", "nominal_atomic_percent": {"B": 10.0, "C": 9.0, "Fe": 66.0, "W": 15.0}, "how_its_cells_were_made": "The learned potential PET-OMat-S 1.0 cooled 4 melts of about 100 atoms (starting temperature 3700 to 3900 K) at 100 to 110 K/ps, with its pressure corrected to DFT's, to 45% of their starting temperature, and then to 300 K in a few ps. VASP, in r²SCAN at one k-point, with collinear spin from a ferromagnetic start, then relaxed each glass's atoms and volume at 0 K. So fast a quench leaves more disorder than a real glass has, and the composition may really crystallise or unmix.", "cell": "Number 4 of 4. One cell's values scatter about the glass's.", "atoms_in_the_cell": {"B": 10, "C": 9, "Fe": 66, "W": 15}, "structure": {"method": "A learned potential's quench, relaxed in r²SCAN by VASP.", "cubic_cell_side_angstrom": 10.408, "positions_angstrom": {"B": [[4.89, 0.1, 3.12], [10.16, 6.3, 7.19], [8.95, 7.24, 3.8], [0.53, 3.45, 10.02], [4.13, 2.54, 1.6], [0.94, 9.49, 9.88], [5.12, 8.21, 9.93], [2.14, 9.3, 5.25], [1.32, 1.31, 2.07], [1.74, 9.0, 8.41]], "C": [[6.68, 0.45, 9.75], [5.69, 5.66, 1.71], [9.94, 6.01, 0.5], [9.44, 3.22, 0.05], [2.55, 6.6, 0.06], [8.51, 10.31, 1.56], [3.13, 6.74, 6.94], [10.01, 4.57, 2.96], [1.96, 4.28, 5.05]], "Fe": [[0.02, 3.0, 1.83], [6.03, 3.63, 0.85], [4.15, 2.53, 9.95], [1.34, 0.68, 4.22], [1.39, 7.78, 6.5], [0.07, 9.73, 5.85], [0.71, 7.51, 0.14], [0.38, 1.23, 0.09], [6.85, 8.74, 8.79], [0.57, 8.29, 3.95], [7.82, 2.56, 2.87], [1.9, 6.63, 8.54], [8.53, 7.24, 10.4], [8.98, 1.13, 4.9], [5.74, 8.82, 4.02], [9.81, 0.73, 2.69], [3.26, 0.63, 1.59], [0.22, 0.28, 8.28], [4.82, 10.29, 9.79], [5.67, 1.14, 1.19], [5.96, 0.29, 7.52], [9.44, 9.61, 0.05], [2.28, 7.02, 2.06], [3.87, 1.47, 7.84], [10.03, 5.37, 9.08], [2.95, 8.6, 10.33], [6.28, 2.17, 8.97], [7.37, 3.17, 5.01], [8.25, 9.74, 6.75], [7.02, 6.9, 4.86], [3.97, 4.33, 4.5], [6.64, 0.57, 5.15], [6.18, 8.59, 6.37], [2.66, 2.42, 5.7], [4.02, 7.96, 5.69], [3.91, 4.52, 1.84], [3.86, 9.14, 7.87], [1.36, 5.15, 0.52], [2.19, 2.88, 0.77], [2.49, 0.45, 9.56], [5.69, 4.38, 8.35], [0.17, 5.86, 4.82], [3.55, 4.87, 9.71], [2.56, 6.23, 5.07], [1.78, 4.9, 2.99], [1.82, 2.56, 8.52], [9.23, 8.64, 2.18], [0.17, 1.81, 6.55], [5.0, 8.97, 1.64], [7.1, 0.12, 2.83], [7.07, 9.32, 0.61], [7.88, 1.99, 7.02], [8.36, 0.42, 8.79], [2.09, 0.18, 6.9], [8.29, 9.15, 4.39], [9.17, 7.49, 5.85], [4.36, 6.76, 0.76], [6.29, 4.58, 3.24], [8.45, 5.19, 4.01], [6.39, 6.0, 10.17], [5.98, 5.08, 5.85], [10.19, 6.47, 2.35], [7.86, 4.18, 9.29], [2.52, 2.61, 3.21], [9.64, 2.72, 8.54], [1.2, 9.62, 1.63]], "W": [[9.91, 8.26, 8.32], [3.13, 8.98, 3.35], [5.12, 2.3, 3.57], [4.09, 0.23, 5.3], [7.71, 6.53, 7.79], [8.48, 4.73, 1.34], [0.89, 4.36, 6.94], [4.6, 6.63, 3.44], [4.96, 6.82, 8.07], [8.13, 1.7, 0.54], [8.71, 4.52, 6.56], [0.11, 3.23, 4.46], [5.35, 2.64, 6.33], [7.14, 7.11, 2.28], [3.48, 4.63, 7.05]]}}, "density": {"method": "The volume that VASP's r²SCAN gave after the learned potential's quench.", "known_error": "Against 31 measured amorphous metals it was 3% high on average, and its root-mean-square error in a change was 9%.", "g_per_cm3": 9.81}}